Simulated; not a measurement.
{"formula": "HfNbFe2", "space_group": "P4/mmm", "property": "optical response and colour of a metal", "method": {"name": "r²SCAN", "program": "dft", "known_error": "In our tests on 21 metals, its reflectance near 633 nm missed the measured one by 4 percentage points in the median, but by 19 to 28 in copper, TiN and AuAl₂, and in an earlier test by 38 in VN."}, "notes": ["The spectrum is that of independent particles, without local fields or spin–orbit coupling. The free electrons' damping isn't calculated, but taken as 0.1 eV. The transitions between bands are smeared by 0.1 eV, and their lifetimes, which would smooth peaks and dips, are left out.", "A reflectance is a flat surface's at normal incidence, and the colour is that of its mirror reflection in daylight. They and ε are means over polarisations. The film is free-standing and has that mean ε, and the sunlight is AM1.5G. The sphere is far smaller than the wavelength, and a value for a range is a mean over photon energy.", "These are the figures of the magnetic order that is given, and can change much with that order. The plasma energy and colour can be far off if the moments are false. Its magnetic order, with its orbitals, has less symmetry than the structure, and so adds to any difference between polarisations. Domains, or warmth, would average that part out.", "The lowest plasmon is taken as the first energy at which ε₁ rises through zero with an ε₂ under 2, or under 5 if that zero is sharp. The strongest peak of energy loss can lie far higher. Over 8 eV ε₁ often grazes zero, so the plasmon can be many eV wide, and another zero could have counted. Its energy hasn't been tested against measurement.", "The remaining notes are on the crystal's structure and ground state.", "r²SCAN puts the magnetic metals Cr, Fe and Co too low in energy beside many of their compounds, so one that has been made can seem unstable, most of all where that element is among its competing phases.", "r²SCAN can give a metal moments that are too large, or that the real one lacks, and can choose the wrong order."], "caution": "The crystal's structure or ground state is in some doubt; see the notes after the results.", "values": {"unscreened_plasma_energy_of_free_electrons_eV": 3.87, "polarisation_of_plasmon_and_onset": "none, as they are those of the mean ε", "lowest_plasmon_eV": 20.0, "interband_onset_eV": null, "reflectance_percent": {"450 nm": 54, "550 nm": 56, "633 nm": 57, "650 nm": 57}, "permittivity_at_633_nm": {"ε1": 5.4, "ε2": 28}, "interband_ε2": {"0.5 eV": 69, "0.75 eV": 42, "1 eV": 32, "1.25 eV": 29, "1.5 eV": 28, "2 eV": 28, "3 eV": 20, "5 eV": 12}, "colour_CIELAB": {"L*": 80, "a*": 0, "b*": 2, "C*": 2}, "sunlight_absorbed_by_an_opaque_piece_percent": 42, "daylight_through_a_10_nm_film_percent": 17, "width_of_hyperbolic_range_eV": null, "absorption_of_a_small_sphere_in_water_um2_per_um3": {"400 to 700 nm": 11, "700 to 1350 nm": 4.4}, "mean_interband_ε2_from_800_to_2500_nm": 37}, "structure": {"cell": {"a": 3.09, "c": 6.297}, "sites": [["Hf", "1a", 0, 0, 0], ["Nb", "1b", 0, 0, 0.5], ["Fe", "2h", 0.5, 0.5, 0.2629]], "relaxed_in": "r²SCAN", "starting_structure": "a calculated one from the Alexandria database"}, "ground_state": {"method": "r²SCAN", "program": "dft", "energy_above_hull_meV_per_atom": 156, "magnetic_order": "antiferromagnetic"}, "notes_on_the_results": {"notes": ["The free electrons' plasma energy is 3.87 eV (4.0 across c and 3.6 along c). The mean ε₁ first rises through zero at 1.02 eV, but with an ε₂ of 33 that is too damped to count as a plasmon. The lowest zero that is sharp, or has little loss, is the plasmon at 20.00 eV.", "The mean ε₂ of the transitions between bands is already over 1 at 0.3 eV, the lowest energy that is looked at, so no onset is given. A clear window, in which it stays under 1 just above the plasmon, is looked for only where the plasmon lies under 5 eV.", "The absorption of a small sphere of it in water has no strong, clear peak between 0.5 and 5 eV, but rises to 45 μm² per μm³ by 5 eV. The sphere's plasmon needs ε₁ near −3.5 and a small ε₂.", "From 2.97 eV to 3.56 eV, ε₁ is negative for one polarisation and positive for another, and that is the widest of several such stretches. But to count as hyperbolic it has to be larger in size than ε₂ in both, and no such range is 0.05 eV wide. Within that stretch it comes nearest at 3.32 eV, where ε is −0.20 + 19i across c and 2.3 + 22i along c.", "The order of its spins splits polarisations that the structure makes alike, so its contrast between polarisations and any hyperbolic range may owe something to that order, and aren't given as values.", "The remaining notes are on the crystal's structure and ground state.", "In its magnetic order, a distortion strains the crystal by up to 1.2%, which is averaged out in the structure that is given."]}, "run_times": {"this_property": ["r²SCAN single point with independent-particle optics (8 atoms, 1,792 k-points, 896-point k-mesh for the optics, 151 bands, k·p interpolation between the k-points, spin-polarised): 3.8 min on 16 vCPUs (Intel Xeon)."]}}